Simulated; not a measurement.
{"step": "MoO2Cl2* → MoO2Cl* + Cl*", "covered_by": "CH3*, 4 in the cell, or 3.6 a nm²", "face": "Mo(110)", "about": "Part of a network of reactions for the thermal atomic layer deposition of Mo on itself. The slab was cut from the crystal at rev-vdW-DF2's lattice (a = 3.149 Å), and is 6.7 Å thick, with its lowest 50% of atoms held. In rev-vdW-DF2's tests of this slab with Cl, CO and an adatom, a finer k-mesh than the energies' moved an energy of adsorption by up to 0.03 eV (1.5%), a wider cell (where the site was the same) by 0.02 eV (0.8%), and more held layers by 0.02 eV (0.9%), where the percentages are of those energies' mean size. ", "method": "Plane-wave PAW DFT in our DFT code. rev-vdW-DF2 made the structures and vibrations, from starts that learned potentials proposed, and r²SCAN+rVV10, optB88-vdW and RPBE are single points on those structures. optB88-vdW is close kin to rev-vdW-DF2, so their agreement shows little. RPBE has no dispersion, so it binds large fragments too weakly, to the slab and to each other. A star marks what is adsorbed. Energies are electronic, with no zero-point energy unless they say so. PET-MAD ran with D3 dispersion. The slab is Mo64, with its lowest 32 atoms held, in a cell of 1.12 nm² by 22.5 Å, with a dipole correction. Its k-mesh is 2×2 shifted for structures and 3×3 for energies, which are extrapolated from a Gaussian smearing of 0.2 eV. Each energy had a search for lower electronic states. rev-vdW-DF2's also tested for a magnet, and the other methods have spin only where it found one. In a bond or a structure the slab's atoms are marked (s) and the layer's (l), and z is from the slab's highest atom under the layer alone. Atoms count as bonded within 1.22 times the sum of their covalent radii plus 0.1 Å, and hollows of different stacking aren't told apart. Wavenumbers are with the slab held still, so by the reduced mass the stretch of a bond to one of its atoms is too low, by up to about half where that atom is much the lighter. The layer is held still too, so the stretch of a heavy atom's bond to one of its light atoms can be several times too low. The layer's copies are spectators, and whatever the equation names is added to them. Every structure has that same count, which stay whole on the slab but are arranged anew, and its energy is taken against the layer alone, as its own search arranged it, which needn't be the lowest way. What is added can squeeze the spectators into the rest of a small cell, which can cost more than on a wide face at this coverage. Only a metal atom that is added, bare or in a complex, may bond to spectators, and not if one of its ligands is their like. Any other bond to one counts as another species, and so as another step. Whether such a layer would form, or last at a process's temperature, isn't tested here. Each reactant and product is at its lowest found, in a cell of its own with the whole layer. But MoO2Cl2* was sought by landing the free molecule, so a lower form may lie behind a barrier. A path may pass through such a form, and the values still count from the given one.", "the_layer_alone_in_rev-vdW-DF2": {"copies_by_their_bonds": {"C to 3 Mo": 4}}, "search": "The learned potential PET-MAD began 18 scans and 40 guesses with the bonds half made, tried tops in 80 further arrangements of the spectators, and refined the lowest. DFT tried 4 of its lowest paths, and a lower one may exist. Moves between sites, of the spectators too, are taken to be faster than the step.", "known_errors": ["Against 15 barriers of small molecules on Ru, Rh, Ir and NiAl, derived from measurements (three are those of functionals that match molecular beams, one of them RPBE), the mean absolute error was 0.41 eV (46% of the mean size) in rev-vdW-DF2, 0.50 (55%) in r²SCAN+rVV10, 0.35 (39%) in optB88-vdW and 0.16 (18%) in RPBE. On average rev-vdW-DF2 put the 7 from the gas 0.56 eV (77%) too low, the 5 splittings on the surface 0.29 eV (31%) too low and the 3 recombinations 0.28 eV (22%) too high. In rev-vdW-DF2, 29 differences between them of over 0.2 eV (0.87 on average) were 58% off, and 86% had the right sign. So rev-vdW-DF2 missed our pass mark (0.2 eV and 25%, with differences under 50% off and 85% right in sign). RPBE met it. Trends between faces are barely tested. No measured case had a halogen, a precursor or a large ligand, or was on Mo or a silicide.", "In all 26 whole reactions that were checked against tabulated enthalpies (of metal halides, carbonyls and RuO₄), all four methods put the way from the gaseous precursor to the film too far uphill, by a mean 1.6 to 1.9 eV a molecule (47% to 57% of the mean size). Their spread doesn't show this error, and how it's shared among the steps is unknown.", "That check is of clean faces. Among spectators only two values were checked, water's binding among O on Ru and CO's barrier to burning among O on Rh (with 0.44 of a layer, against the measured 0.5), and the mean absolute error was 0.18 eV (20% of the mean size) in rev-vdW-DF2, 0.33 (37%) in r²SCAN+rVV10, 0.18 (21%) in optB88-vdW and 0.27 (30%) in RPBE. These are too few for a pass.", "A lower arrangement may exist. A fragment that is no step's reactant has seldom had such a start.", "Of 161 random states and tops on covered faces, a search twice as long from another seed found one lower by over 0.1 eV for 29 (18%), by 1.12 eV at most, and only a higher one for 25. It found one for 1 of the 2 that had none.", "In 14 random cases with no spin in the narrower cells, VASP's r²SCAN+rVV10 gave the saddles' heights over their two ends within 0.008 eV of this program's on average (1.0% of their mean size), and 0.04 eV at worst."], "outcome": "The top is a saddle that was converged on DFT's forces, with a negative curvature along its mode. DFT relaxations from its two sides gave the structures before and after it. Those could stop at 0.05 eV/Å, so either may be a shelf and no true minimum.", "top_above_the_reactants_eV": {"covered": {"rev-vdW-DF2": 0.5, "r²SCAN+rVV10": 0.54, "optB88-vdW": 0.47, "RPBE": 0.62, "range": "0.15 eV, 28% of their mean size (0.07 eV without RPBE)"}}, "top_above_the_free_molecule_eV": {"covered": {"rev-vdW-DF2": -4.16, "r²SCAN+rVV10": -4.7, "optB88-vdW": -4.25, "RPBE": -2.01, "range": "2.69 eV, 71% of their mean size (0.54 eV without RPBE)", "signs": "agree"}, "clean": {"rev-vdW-DF2": -4.68, "r²SCAN+rVV10": -5.19, "optB88-vdW": -4.69, "RPBE": -2.68}}, "entrance": "PET-MAD pressed the molecule through the layer onto the slab and lifted it off in several ways, and DFT relaxed only the highest point of the lowest one or two, with the height of its centre held and springs that keep its bonds from stretching far, which can raise it. A point whose layer then moved by over 0.8 Å is passed over, so the easiest way in may be lower. It lay 3.5 Å from the slab, and at -0.49 eV against the free molecule in rev-vdW-DF2. So no clear barrier over the gas was seen, but the potential may hide one further in.", "rates": {"about": "By transition-state theory, at kT/h over the highest in free energy of the top and the two sides, with no tunnelling, diffusion or count of equivalent paths. Where two fragments meet, a constant is per site, and is to be multiplied by both coverages. The adsorbate's atoms vibrate harmonically on a rigid slab, with imaginary modes and those under 50 cm⁻¹ raised to that, which understates the entropy of what is loosely bound. They leave out the layer's own vibrations and the entropy of its arrangements. The products apart have no energy here, so no rise to them is counted.", "°C": [200, 300, 400], "forward": {"rev-vdW-DF2_zero_point_change_to_the_top_eV": -0.01, "rev-vdW-DF2_prefactor_over_the_top_at_300_°C_per_s": "2.2e+12", "log10_rate_constant_per_s": {"rev-vdW-DF2": [7.2, 8.1, 8.7], "r²SCAN+rVV10": [6.7, 7.7, 8.4], "optB88-vdW": [7.5, 8.3, 8.9], "RPBE": [5.8, 7.0, 7.8], "range": [1.7, 1.3, 1.1], "range_without_RPBE": [0.8, 0.6, 0.5]}}, "from_the_gas": {"about": "Of an ideal gas that is trapped at every collision, and then either leaves or takes this step, on 15 sites a nm². It assumes a free way to where the path begins, which may be a ready hole in the layer, so the real chance may be orders of magnitude lower.", "collisions_per_site_and_s_at_10_Pa": [5700.0, 5200.0, 4800.0], "log10_chance_per_collision_if_the_way_in_is_free": {"rev-vdW-DF2": [0.0, 0.0, 0.0], "r²SCAN+rVV10": [0.0, 0.0, 0.0], "optB88-vdW": [0.0, 0.0, 0.0], "RPBE": [0.0, 0.0, 0.0], "range": [0.0, 0.0, 0.0], "range_without_RPBE": [0.0, 0.0, 0.0]}}}, "in_rev-vdW-DF2": {"apart": {"MoO2Cl2*": "Mo to 4 Mo; Cl to 1 Mo; O to 3 Mo; O to 2 Mo"}, "along_the_path": {"before": {"eV_against_the_top_on_the_structures_mesh": -0.31, "parting_Mo1–Cl2_Å": 2.6, "bonded": "Mo to 4 Mo; Cl to 2 Mo; Cl to 1 Mo; O to 3 Mo; O to 2 Mo"}, "top": {"eV_against_the_top_on_the_structures_mesh": 0.0, "parting_Mo1–Cl2_Å": 3.53, "bonded": "Mo to 4 Mo; Cl to 3 Mo; Cl to 1 Mo; O to 3 Mo; O to 2 Mo"}, "after": {"eV_against_the_top_on_the_structures_mesh": -0.02, "parting_Mo1–Cl2_Å": 3.8, "bonded": "Mo to 4 Mo; Cl to 3 Mo; Cl to 1 Mo; O to 3 Mo; O to 2 Mo"}}, "at_the_top": {"bonds_to_the_slab_Å": {"Mo1–Mo(s)": [2.31, 2.64, 3.15, 3.24], "Cl2–Mo(s)": [2.55, 2.57, 2.91], "Cl3–Mo(s)": [2.6], "O4–Mo(s)": [2.13, 2.15, 2.19], "O5–Mo(s)": [2.06, 2.15]}, "own_bonds_Å": {"Mo1–Cl3": 2.49, "Mo1–O4": 2.13, "Mo1–O5": 1.97}, "bader_charge_e": -2.45, "bader_charges_e": {"Mo1": 0.98, "Cl2": -0.63, "Cl3": -0.63, "O4": -1.13, "O5": -1.05}, "work_function_eV": {"the_layer_alone": 3.9, "with_it": 4.12}, "wavenumbers_cm-1": "60i 73 106 124 144 152 215 218 251 281 296 367 425 440 511", "to_the_nearest_spectators_Å": ["O4–H(l) 2.39", "Cl2–H(l) 2.68", "Cl2–H(l) 2.87"], "structure_Å": "Mo1 0.00 0.00 1.89; Cl2 -2.46 -2.52 2.11; Cl3 2.28 -0.70 2.60; O4 -1.96 0.69 1.42; O5 0.78 1.79 1.63; Mo(s) 0.30 -1.05 -0.15; Mo(s) -0.68 1.77 0.06; Mo(s) 2.05 1.67 0.01; Mo(s) -2.41 -0.92 0.09; Mo(s) -4.28 -3.41 0.02; Mo(s) -1.54 -3.47 -0.08; Mo(s) 2.98 -0.97 0.10; Mo(s) -3.41 1.65 0.08; H(l) -4.15 1.19 2.24; H(l) -1.87 -5.09 2.58; H(l) -4.96 -3.93 2.21"}}, "doubts": ["Some of these results are doubtful; see the notes after them."], "notes_on_the_results": {"doubts": ["On PET-MAD 51 of 64 starts of MoO2Cl2* on the clean face broke up, so it may split as it lands. Its state is only the lowest that stayed whole."]}, "run_times": ["a search for a fragment's layers with the learned potential PET-MAD (128 atoms): 2,259 s on 16 vCPUs (AMD EPYC).", "anneals by molecular dynamics, and relaxations with a learned potential, and not DFT (80 atoms): 125 s on one shared H100.", "relaxations with a learned potential, and not DFT (80 atoms): 1 s on one shared H100.", "rev-vdW-DF2 relaxation of a slab in our DFT code, 4 runs (80 atoms): 47 to 74 s each on 16 vCPUs (AMD EPYC).", "rev-vdW-DF2 single point on a slab in our DFT code, with a search for lower electronic states, 4 runs (80 to 85 atoms): 27 to 668 s each on 16 vCPUs (AMD EPYC, Intel Xeon).", "a search for a fragment's poses with the learned potential PET-MAD (69 atoms): 303 s on 16 vCPUs (AMD EPYC).", "a search for a step's saddles with the learned potential PET-MAD, 3 runs (69 to 85 atoms): 402 to 1,040 s each on 16 vCPUs (AMD EPYC, Intel Xeon).", "a search for a fragment's poses among spectators with the learned potential PET-MAD (85 atoms): 1,023 s on 16 vCPUs (Intel Xeon).", "rev-vdW-DF2 search for a saddle and its ends in our DFT code, with the learned potential PET-MAD choosing the steps (85 atoms): 3,048 s on 16 vCPUs (Intel Xeon).", "r²SCAN+rVV10 single point on a slab in our DFT code, with a search for lower electronic states, 2 runs (80 to 85 atoms): 235 to 256 s each on 16 vCPUs (AMD EPYC, Intel Xeon).", "optB88-vdW single point on a slab in our DFT code, with a search for lower electronic states, 2 runs (80 to 85 atoms): 53 to 108 s each on 16 vCPUs (AMD EPYC, Intel Xeon).", "RPBE single point on a slab in our DFT code, with a search for lower electronic states, 2 runs (80 to 85 atoms): 82 to 106 s each on 16 vCPUs (Intel Xeon).", "rev-vdW-DF2 force constants of an adsorbate by finite differences in our DFT code (85 atoms): 359 s on 16 vCPUs (AMD EPYC)."]}